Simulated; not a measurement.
{"formula": "Ti2Rh5Ga", "space_group": "Pbam", "property": "plasma frequency and Fermi velocity", "method": {"name": "r²SCAN", "program": "The DFT code and BoltzTraP2 26.3.1", "known_error": "In our tests on 28 metals, its plasma frequencies missed the measured ones by 13% in the median and were mostly too high, most of all in the magnets Fe and FeSn, at 1.7 and 2.6 times the measured."}, "notes": ["BoltzTraP2 interpolated the bands from 2771 irreducible k-points. The sums over the Fermi surface are at 300 K, without spin–orbit coupling. The plasma frequency is Drude's, unscreened. All electrons are taken to have one mean free path λ, which isn't calculated. Correlations that make electrons heavier are left out."], "values": {"plasma_frequency_eV": 2.88, "rms_fermi_velocity_1e5_m_per_s": 2.76, "resistivity_times_mean_free_path_1e-16_ohm_m2": 18.0, "lowest_plasma_frequency_eV": 2.33, "highest_plasma_frequency_eV": 3.26, "resistivity_times_mean_free_path_along_best_axis_1e-16_ohm_m2": 14.4, "resistivity_times_mean_free_path_along_worst_axis_1e-16_ohm_m2": 27.3}, "structure": {"cell": {"a": 5.352, "b": 10.573, "c": 3.946}, "sites": [["Ti", "4g", 0.1857, 0.1384, 0], ["Rh", "2b", 0, 0, 0.5], ["Rh", "4g", 0.197, 0.3876, 0], ["Rh", "4h", 0.0636, 0.7468, 0.5], ["Ga", "2d", 0, 0.5, 0.5]], "relaxed_in": "r²SCAN", "starting_structure": "a calculated one from the Alexandria database"}, "ground_state": {"method": "r²SCAN", "program": "dft", "energy_above_hull_meV_per_atom": 0, "magnetic_order": "none"}, "notes_on_the_results": {"notes": ["The plasma frequency is 3.26 eV along a, 2.97 along c and 2.33 along b, with a root mean square of 2.88. On their own k-mesh, these sums have 0.58 states per eV and atom at the Fermi level.", "The resistivity times λ is 14.4 × 10⁻¹⁶ Ω m² along a, 16.4 along c and 27.3 along b, with a harmonic mean of 18.0."]}, "run_times": {"this_property": ["r²SCAN single point with band energies, 13 runs (16 atoms, 192 k-points): from 13 s (bands at 70 k-points) to 67 s (bands at 414 k-points) on 16 vCPUs, summing to 8.0 min.", "BoltzTraP2, band interpolation and Boltzmann transport, 5 runs (16 atoms): from 2 s (7 bands, 70 irreducible k-points) to 42 s (8 bands, 2,771 irreducible k-points) on 4 vCPUs (AMD EPYC), summing to 55 s.", "Together these used 2.2 vCPU-hours."]}}